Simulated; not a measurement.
{"formula": "TiMnB3", "space_group": "Cmcm", "property": "magnetic ground state among collinear orders", "method": {"name": "r²SCAN", "program": "dft", "known_error": "On metals of V to Ni other than oxides and halides in our tests, it told rightly whether a magnet has a net moment or is an antiferromagnet in 82 of 96, made strong magnets' net moments 14% too large on average, and gave moments to 13 of 22 that have no magnetic order. Its competing phases and elements may have used any of our builds. Put on one zero, their energies agreed within 0.13 meV per atom in nine of ten, but about one magnetic run in fifty ended in another state."}, "notes": ["The moments are spins alone, and a site's is that within a sphere whose radius is about 0.4 of its atom's shortest bond.", "A label such as B3 counts that element's sites, in the structure's order.", "Plain r²SCAN's moments in the antiferromagnetic metals that we tested were about right where the measured ones are large, but 1 to 2 μB too high where those are about 2 μB or less. Plain r²SCAN also gives moments, small or large, to many metals that have no magnetic order."], "caution": "Some of these results are doubtful; see the notes after them.", "structure": {"cell": {"a": 3.144, "b": 18.06, "c": 2.998}, "sites": [["Ti", "4c", 0, 0.073, 0.25], ["Mn", "4c", 0, 0.7944, 0.25], ["B", "4c", 0, 0.3782, 0.25], ["B", "4c", 0, 0.4755, 0.25], ["B", "4c", 0, 0.6739, 0.25]], "relaxed_in": "r²SCAN", "starting_structure": "a calculated one, made by putting other elements into a structure from the Materials Project or the Crystallography Open Database and relaxing it with the learned potential PET-OMat"}, "values": {"magnetic_order": "antiferromagnetic", "kind_of_order_is_decided_in_this_method": true, "net_moment_μB_per_formula_unit": 0.0, "site_moments_μB": {"Ti": [0.03, -0.03], "Mn": [2.36, -2.36], "B3": [0.08, -0.08]}, "list_of_orders": [{"order": "the ground state's order (spins opposed in none of the Mn–Mn pairs at 2.70 Å and all at 7.56 Å)", "energy_meV_per_magnetic_atom": -7.3}, {"order": "parallel spins", "energy_meV_per_magnetic_atom": 0}, {"order": "spins opposed in 1/4 of the Mn–Mn pairs at 2.70 Å and 3/4 at 7.56 Å", "energy_meV_per_magnetic_atom": 106}, {"order": "spins opposed in half of the Mn–Mn pairs at 2.70 Å and none at 7.56 Å", "energy_meV_per_magnetic_atom": 163}, {"order": "spins opposed in all of the Mn–Mn pairs at 2.70 Å and all at 7.56 Å", "energy_meV_per_magnetic_atom": 187}]}, "ground_state": {"method": "r²SCAN", "program": "dft", "energy_above_hull_meV_per_atom": 26}, "notes_on_the_results": {"notes": ["By their coarse meshes of k-points, the list's energies can be several meV off.", "Spins are parallel out to 6.97 Å, and opposed in all of the Mn–Mn pairs at 7.58 Å and in none at 7.82 Å. The spins form (010) layers 1.6 to 7.4 Å apart, two up and two down.", "This is the lowest state found from 15 collinear starts. The list's distances and energies, per Mn, are from rougher runs with fewer k-points, on the structure relaxed from parallel spins. With the two compared states relaxed and with the full k-points, this state lies 6.1 meV per Mn below parallel spins. The list leaves out further states, from +169 up."]}}